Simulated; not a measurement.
{"formula": "Ca3Ga3TaSi2O14", "space_group": "P321", "property": "the electronic and static permittivities, Born charges and optical vibrations at Γ", "method": {"name": "the dielectric response, starting from the crystal as relaxed in r²SCAN+rVV10", "program": "our DFT code", "run_in": "r²SCAN+rVV10", "as_run": ["Our DFT code calculated the response to a field by perturbation theory in r²SCAN, and the vibrations at Γ from displacements in r²SCAN+rVV10, for the relaxed crystal."], "by_quantity": ["birefringence: r²SCAN, of the electrons alone, at long wavelengths; in size", "electronic permittivity: r²SCAN", "refractive index: r²SCAN, of the electrons alone, at long wavelengths"], "in_general": "Perturbation theory gives the electronic permittivity and, except in most magnets, the Born charges. Where it can't take the ground state's functional, another stands in. Harmonic vibrations give the ions' part. Against measurements, r²SCAN's electronic permittivity was typically 5% off (HSE06's 2%), at worst 31% high or 66% low, and the top frequency 3%. Across 120 crystals, r²SCAN's static permittivity was typically 4% off below 20, and 21% above. Our DFT code gives the electrons' response and force constants. A repeat uses VASP. Our own scripts take slopes where runs give only forces or Berry phases, impose symmetry and sum rules, find the modes, and apply Gonze and Lee's formulas."}, "notes": ["Our DFT code calculated the response to a field by perturbation theory in r²SCAN, and the vibrations at Γ from displacements in r²SCAN+rVV10, for the relaxed crystal."], "structure": {"cell": {"a": 8.067, "c": 4.968}, "sites": [["Ca", "3e", 0.4245, 0, 0], ["Ga", "3f", 0.7461, 0, 0.5], ["Ta", "1a", 0, 0, 0], ["Si", "2d", "1/3", "2/3", 0.5517], ["O", "2d", "1/3", "2/3", 0.2302], ["O", "6g", 0.0828, 0.2254, 0.2368], ["O", "6g", 0.1555, 0.6801, 0.6917]], "relaxed_in": "r²SCAN+rVV10", "starting_structure": "a measured one from the Crystallography Open Database"}, "values": {"electronic_permittivity": "3.29 (in r²SCAN)", "static_permittivity": 24.1, "refractive_index": "1.813 (in r²SCAN)", "birefringence": "0.07 (in r²SCAN)", "lowest_optical_vibration_at_Γ_in_cm⁻¹": 46, "highest_vibration_at_Γ_without_the_longitudinal_shift_in_cm⁻¹": 999, "highest_vibration_at_Γ_with_the_longitudinal_shift_in_cm⁻¹": 1040}, "notes_on_the_results": {"notes": ["Electronic permittivity ε∞, with the ions held: 3.20 in the plane of a and b and 3.46 along c, with a mean of 3.29. Well below the gap and above the vibrations, the mean gives a refractive index of 1.813, and the birefringence is 0.070, with the higher index for a field along c.", "Born charges in e, as means over directions, with their range over an element's sites: Ca +2.49, Ga +2.97, Ta +5.73, Si +3.10, O −2.17 to −1.80.", "Static permittivity, with the ions free and the cell held: 18.1 in the plane of a and b and 36.1 along c, with a mean of 24.1. Of the 20.8 that the ions add to the mean, 7.99 comes from the vibration at 46 cm⁻¹ (kinetic energy 77% O and 17% Ca) and 5.72 from that at 81 cm⁻¹ (72% Ca and 17% O). The polar vibrations' mean frequency, weighted by what each adds and taken over inverse squares, is 65 cm⁻¹.", "Optical vibrations at Γ, without the longitudinal shift, run from 46 to 999 cm⁻¹, and number 66. The lowest one's kinetic energy is 77% O and 17% Ca, and the highest one's 57% O and 43% Si. With the field that a long polar wave brings, the highest frequency in any direction is 1040 cm⁻¹."]}, "run_times": {"this_calculation": ["Our DFT code, r²SCAN+rVV10 finite-difference Γ-point phonons with their ground state (23 atoms, 36 k-points): 26 min on 16 vCPUs (AMD EPYC).", "Our DFT code, r²SCAN DFPT permittivity and Born charges with their ground state (23 atoms, 36 k-points, 6×6×6 k-mesh for the field's response in a reduced basis): 2.3 min on 16 vCPUs (AMD EPYC).", "Together these used 7.7 vCPU-hours."]}}